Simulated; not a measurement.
{"material": "A free film of monoclinic (P2₁/c) HfO2 with (001) faces, 6 layers of cations thick, at its crystal's own lattice, with 2 × (NH3 taken up) on each face of the cell", "series": ["A free film of monoclinic (P2₁/c) HfO2 with (001) faces, 6 layers of cations thick, at its crystal's own lattice, with both faces ended alike. What changes is the ending.", "A free film of monoclinic (P2₁/c) HfO2 with (001) faces, 6 layers of cations thick, at its crystal's own lattice, with n × (NH3 taken up) on each face of the cell. What changes is the number n.", "A free film of a compound in the phase monoclinic (P2₁/c) with (001) faces, 6 layers of cations thick, at its crystal's own lattice, with 2 × (NH3 taken up) on each face of the cell. What changes is the compound.", "A free film of HfO2 with faces that come from the fluorite cube's {100}, 6 layers of cations thick, at its crystal's own lattice, with 2 × (NH3 taken up) on each face of the cell. What changes is the phase and its face."], "method": "Plane-wave PAW DFT in VASP 6.6.1, with static nuclei and a 600 eV cutoff, on a neutral periodic film of Hf12O24H12N4 with 14 Å of vacuum and a dipole correction. It was cut from the crystal's r²SCAN+rVV10 structure (indexed on a cell of 5.087, 5.183 and 5.249 Å at 90.0°, 99.3° and 90.0°), with a face of 5.087 × 5.183 Å at 90.0°. Energies are on a 2×2 k-mesh that is shifted off Γ. Levels are on a 2×2 one with Γ, which can miss a band's edge, and so are HSE06's energies, as differences from r²SCAN+rVV10's. One-shot HSE06 is HSE06's energy and levels on r²SCAN+rVV10's orbitals, without self-consistency. There is no vibrational energy, substrate or electrode. The learned potential PET-MAD, with an electrostatic term of ours, relaxed 603 arrangements of a face on 1 cut of the crystal, with the inside held, and then 39 whole films. With its steps, r²SCAN+rVV10 relaxed 3 structures, and this is the lowest that keeps the phase. The others ended +0.04 and +0.08 eV from it. No larger cell was searched, and no other phase unless the film fell into it. Every atom was free, with no symmetry. The other functionals' values are single points on that structure and on its crystal's. By our own marks, a film keeps its phase if at most a twentieth of its middle layers' bonds break, as few are new, and as vectors they lie within 0.42 Å of the crystal's on average. A bond that moves by over 1.2 Å counts as broken.", "known_errors": ["r²SCAN+rVV10's adsorption energies of water, with no vibrations, against 10 heats measured on oxides' powders: 39% off on average (our mark is 25%), and 10 are too large in size; the changes between them are 59% off (mark 50%), and 26 of 33 go the right way. This missed our marks.", "r²SCAN+rVV10's adsorption energies of water and ammonia, with no vibrations, against 6 from thermal desorption off single faces of TiO2 and MgO: 24% off on average (our mark is 25%), and 5 are too large in size; the changes between them are 40% off (mark 50%), and 6 of 6 go the right way. This met our marks.", "r²SCAN+rVV10's surface energies with water, against 7 measured on powders: 62% off on average (our mark is 25%), and 0 are too large in size; the changes between them are 92% off (mark 50%), and 13 of 17 go the right way. This missed our marks.", "The crystals' ionisation energies in HSE06, one-shot or self-consistent, against 9 from photoemission on oxides and GaN: 7% off on average (our mark is 10%), and 3 are too large in size; the changes between them are 71% off (mark 50%), and 24 of 27 go the right way. This missed our marks.", "A search with twice the effort, from another seed, found a lower form, by over 0.02 J/m², in 3 of 34 films with an ending or moved ions that keep their phase. The largest gain was 0.09 J/m², or 8% of their mean surface energy.", "The records give the forms so found, but a film with no such start may have missed as much.", "With hydrogen on the faces, the levels depend on which of several nearly tied arrangements is lowest. In 33 of our first 94 watered films with several forms, those within 0.1 eV of each other differed by over 0.5 eV in the vacuum's step, and by up to 1.9 eV, or 30% of an ionisation energy.", "In PBEsol, Quantum ESPRESSO's energies for each area differ from VASP's by 1.1% on average, in 82 of our bare films.", "On average over the 348 of our bare HfO2 films that had both, one-shot HSE06 differs from self-consistent HSE06 by 0.3% in the energy for each area, +0.05 eV (+0.6%) in the ionisation energy and +0.13 eV (+2.5%) in the gap.", "Another code, our DFT code, with its own PAW files, puts the polar, antipolar and tetragonal crystals' r²SCAN+rVV10 energies over the monoclinic's within 2.1 meV per cation of VASP's, and within 3.5%."], "doubts": ["Some of these results are doubtful; see the notes after them."], "thickness_at_the_crystal's_density_nm": 1.55, "r²SCAN+rVV10_phase": "Of the 42 bonds that its middle has as cut, it has broken 0, and it has made 0 new. As vectors they lie 0.01 Å from the crystal's. The coordination there is 6.8. So it keeps its phase.", "energies": {"about": "The film's energy over that of its crystal and the gases, for the area of its two faces, so it's their mean. The cell takes up 4 NH3, as free molecules at 0 K.", "surface_energy_J_per_m2": {"r²SCAN+rVV10": 0.452, "r²SCAN": 0.442, "PBEsol": 0.313, "LDA": 0.034, "one-shot HSE06": 0.518, "HSE06": 0.512, "spread_as_percent_of_the_main_value": 107}, "the_compound's_usual_phase": "monoclinic (P2₁/c)", "the_film's_energy_over_that_phase's_crystal_and_the_gases_meV_per_cation": {"r²SCAN+rVV10": 124.0, "r²SCAN": 121.1, "PBEsol": 85.8, "LDA": 9.3, "one-shot HSE06": 142.2, "HSE06": 140.4}, "coverage": "7.59 × (NH3 taken up) per nm²", "energy_of_the_change_from_the_bare_film_eV": {"for": "each (NH3 taken up)", "r²SCAN+rVV10": -1.301, "r²SCAN": -1.091, "PBEsol": -1.14, "LDA": -1.608, "one-shot HSE06": -0.904, "HSE06": -0.905, "methods_agree_on_the_sign": "yes"}}, "r²SCAN+rVV10_stress": {"about": "The film's stress beyond its crystal's, as the mean of its two faces. It's positive where a face would shrink, and x is along the cell's first axis.", "surface_stress_N_per_m": {"xx": -0.89, "yy": -1.04, "xy": 0.23}}, "levels_eV": {"the_top's_vacuum_over_the_bottom's": {"r²SCAN+rVV10": 0.0, "r²SCAN": 0.0, "PBEsol": 0.0, "LDA": 0.0, "HSE06": 0.0}, "about_the_edges": "Against the vacuum beside each face. The film's own edges are its last filled and first empty levels, wherever in the film they lie. The crystal's edges are those of the bulk, placed by the mean potential at the middle layers' cations, so they leave out surface states and confinement.", "the_film's_own_edges": {"r²SCAN+rVV10": {"top": {"ionisation_energy": 4.36, "electron_affinity": 0.58}, "bottom": {"ionisation_energy": 4.36, "electron_affinity": 0.58}, "gap": 3.78}, "one-shot HSE06": {"top": {"ionisation_energy": 5.05, "electron_affinity": 0.66}, "bottom": {"ionisation_energy": 5.05, "electron_affinity": 0.66}, "gap": 4.39}, "HSE06": {"top": {"ionisation_energy": 4.98, "electron_affinity": 0.68}, "bottom": {"ionisation_energy": 4.98, "electron_affinity": 0.68}, "gap": 4.3}}, "the_crystal's_edges": {"r²SCAN+rVV10": {"top": {"ionisation_energy": 4.55, "electron_affinity": 0.0}, "bottom": {"ionisation_energy": 4.55, "electron_affinity": 0.0}, "gap": 4.55}, "one-shot HSE06": {"top": {"ionisation_energy": 5.29, "electron_affinity": -0.47}, "bottom": {"ionisation_energy": 5.29, "electron_affinity": -0.47}, "gap": 5.76}, "HSE06": {"top": {"ionisation_energy": 5.21, "electron_affinity": -0.45}, "bottom": {"ionisation_energy": 5.21, "electron_affinity": -0.45}, "gap": 5.66}}, "change_in_the_crystal's_ionisation_energy_from_the_bare_film_as_the_faces'_mean": {"r²SCAN+rVV10": -3.23, "one-shot HSE06": -3.23, "HSE06": -3.29, "methods_agree_on_the_sign": "yes"}}, "r²SCAN+rVV10_structure": {"about": "Coordinations are Hoppe's effective ones, with their weighted bond lengths. An anion's charge is Bader's, with its hydrogens'. A face's anions are those down to 1.2 Å under its outer layer of cations.", "space_group_within_0.05_A": "P-1", "its_cut_leaves_two_like_faces": true, "the_crystal": {"coordination": 6.8, "bond_A": 2.125, "bader_charge_e": 2.65, "anions": ["4 O on 3 cations at 2.08 Å, -1.30 e", "4 O on 4 cations at 2.19 Å, -1.35 e"]}, "layers_of_cations_from_the_top": {"coordination": [6.6, 6.7, 6.8, 6.8, 6.7, 6.6], "bond_A": [2.138, 2.124, 2.125, 2.125, 2.124, 2.138], "bader_charge_e": [2.61, 2.65, 2.65, 2.65, 2.65, 2.61]}, "spacings_between_them_A": [2.604, 2.587, 2.592, 2.588, 2.604], "their_changes_from_the_crystal's_percent": [0.6, -0.1, 0.1, -0.1, 0.6], "each_face's_anions_and_any_foreign_ones_inside": {"top": ["1 NH2 on 2 cations at 2.27 Å, -0.62 e", "1 NH3 on 1 cation at 2.43 Å, +0.04 e", "1 O on 2 cations at 2.04 Å, -1.29 e", "1 O on 3 cations at 2.10 Å, -1.31 e", "1 OH on 2 cations at 2.14 Å, -0.71 e"], "bottom": ["1 NH2 on 2 cations at 2.27 Å, -0.62 e", "1 NH3 on 1 cation at 2.43 Å, +0.04 e", "1 O on 2 cations at 2.04 Å, -1.29 e", "1 O on 3 cations at 2.10 Å, -1.31 e", "1 OH on 2 cations at 2.14 Å, -0.71 e"]}, "cell_A": [[5.087, 0.0, 0.0], [0.0, 5.183, 0.0], [0.0, 0.0, 32.8]], "fractional_positions": {"H": "0.6471 0.7095 0.7861; 0.7599 0.0061 0.7851; 0.3159 0.2427 0.7670; 0.9453 0.7738 0.7661; 0.5562 0.4135 0.7475; 0.0620 0.0106 0.7198; 0.1043 0.9914 0.2801; 0.6101 0.5885 0.2525; 0.2209 0.2284 0.2339; 0.8504 0.7593 0.2330; 0.4065 0.9961 0.2149; 0.5192 0.2927 0.2139", "N": "0.7554 0.8366 0.7697; 0.4186 0.2780 0.7411; 0.7476 0.7241 0.2589; 0.4109 0.1656 0.2303", "O": "0.2603 0.7729 0.7297; 0.9396 0.1526 0.7114; 0.8046 0.6466 0.6862; 0.4656 0.2371 0.6612; 0.3674 0.7553 0.6534; 0.0209 0.3472 0.6321; 0.8962 0.8449 0.6054; 0.5504 0.2603 0.5820; 0.4505 0.7424 0.5756; 0.1016 0.1582 0.5531; 0.9808 0.6580 0.5259; 0.6332 0.2421 0.5031; 0.5330 0.7599 0.4968; 0.1853 0.3439 0.4740; 0.0646 0.8438 0.4468; 0.7157 0.2596 0.4244; 0.6157 0.7417 0.4180; 0.2700 0.1571 0.3946; 0.1453 0.6548 0.3678; 0.7988 0.2467 0.3466; 0.7006 0.7649 0.3388; 0.3616 0.3553 0.3138; 0.2266 0.8494 0.2885; 0.9059 0.2291 0.2703", "Hf": "0.5717 0.9523 0.7039; 0.1645 0.4731 0.6917; 0.6768 0.5390 0.6251; 0.2410 0.0442 0.6117; 0.7569 0.9590 0.5462; 0.3255 0.4602 0.5329; 0.8406 0.5418 0.4671; 0.4093 0.0430 0.4538; 0.9252 0.9578 0.3883; 0.4894 0.4629 0.3749; 0.0016 0.5289 0.3083; 0.5945 0.0497 0.2960"}}, "notes_on_the_results": {"doubts": ["The first empty level of the film lies so near the vacuum's that it may be a state of the vacuum."]}, "run_times": ["a crystal's r²SCAN+rVV10 relaxation in VASP, with steps from PET-MAD (12 atoms): 473 s on 16 vCPUs (AMD EPYC).", "a search of the faces with the learned potential PET-MAD, 5 runs (36 to 52 atoms): 132 to 358 s each on 16 vCPUs (AMD EPYC, Intel Xeon).", "a film's r²SCAN+rVV10 relaxation in VASP, with steps from PET-MAD, 4 runs (36 to 52 atoms): 459 to 1,111 s each on 16 vCPUs (AMD EPYC, Intel Xeon).", "relaxations with the learned potential PET-MAD, 2 runs (36 to 52 atoms): 30 to 35 s each on 8 vCPUs (AMD EPYC).", "a film's single points in VASP, in r²SCAN+rVV10, r²SCAN, PBEsol and the LDA, with Bader's charges by critic2, 2 runs (36 to 52 atoms): 559 to 595 s each on 16 vCPUs (AMD EPYC, Intel Xeon).", "a film's one-shot HSE06 single point in VASP, after one in r²SCAN+rVV10, 2 runs (36 to 52 atoms): 265 to 389 s each on 16 vCPUs (AMD EPYC).", "a film's HSE06 single point in VASP, after one in r²SCAN+rVV10, 2 runs (36 to 52 atoms): 1,629 to 2,894 s each on 32 vCPUs (AMD EPYC, Intel Xeon).", "a crystal's single points in VASP, in r²SCAN+rVV10, r²SCAN, PBEsol and the LDA, with Bader's charges by critic2 (12 atoms): 188 s on 8 vCPUs (AMD EPYC).", "a crystal's one-shot HSE06 single point in VASP, after one in r²SCAN+rVV10, 2 runs (12 atoms): 135 to 137 s each on 8 vCPUs (AMD EPYC).", "a crystal's HSE06 single point in VASP, after one in r²SCAN+rVV10 (12 atoms): 495 s on 16 vCPUs (AMD EPYC).", "a crystal's single points in VASP, in r²SCAN+rVV10, r²SCAN, PBEsol and the LDA, with Bader's charges by critic2 (12 atoms): 176 s on 16 vCPUs (AMD EPYC).", "a crystal's HSE06 single point in VASP, after one in r²SCAN+rVV10 (12 atoms): 583 s on 32 vCPUs (AMD EPYC).", "a film's r²SCAN+rVV10 single point in VASP, as a triplet (36 atoms): 934 s on 16 vCPUs (AMD EPYC).", "a molecule's r²SCAN+rVV10 relaxation in VASP, and its single points in the other functionals (4 atoms): 344 s on 16 vCPUs (Intel Xeon)."]}